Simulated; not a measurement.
{"formula": "TiGeTe6", "space_group": "C2/m", "property": "Seebeck coefficient against doping and temperature", "of": {"carriers": "electrons"}, "method": {"name": "Boltzmann equation at a constant relaxation time, on HSE06's bands with spin–orbit coupling, as our own script fitted them to its levels and r²SCAN's", "program": "The DFT code and BoltzTraP2 26.3.1", "known_error": "In our tests on 16 doped crystals with gaps under 1 eV in r²SCAN, it missed 66 measured coefficients by 20 μV/K in the median, and nine in ten by under 70. Our checks add no k-points between the lines that a note describes, so a value can occasionally be off by several times what they show, above all where many bands cross near an edge, as in a supercell."}, "notes": ["The undoped values hang on the gap, and the coefficient above all on the assumption that electrons and holes have the same relaxation time. At 300 K they hold only for a perfect crystal, since a real one's defects can outnumber so few carriers.", "Each mass is that of one parabolic band with as many electrons and the same conductivity or Seebeck coefficient. Those are of the electrons alone, and count the undoped crystal's own among them.", "The values without an axis are for grains of all orientations side by side. In so low a symmetry the axes are the conductivity's principal ones, which are found anew at each doping and temperature.", "While one sign of carrier conducts, the coefficient depends on how the relaxation time changes with energy, and not on its length. The second set of values has scattering in proportion to the density of states, which in doped crystals missed measurements by more, nearly always falling short, and sometimes had the wrong sign.", "The highest power factor is sought among the dopings of 10¹⁷ to 10²¹ per cm³ that give the coefficient the carriers' own sign, and leave the Fermi level within 0.5 eV of the gap.", "Doping only moves the Fermi level in the static crystal's bands, which is crude at 10²¹ per cm³. Phonon drag and polarons are left out, and whether the crystal can be so doped or so heated isn't calculated."], "caution": "The crystal's structure or ground state is in some doubt; see the notes after the results.", "structure": {"cell": {"a": 14.289, "b": 3.916, "c": 17.631, "beta": 104.96}, "sites": [["Ti", "4i", 0.2357, 0, 0.2598], ["Ge", "4i", 0.2203, 0, 0.4066], ["Te", "4i", 0.0893, 0, 0.1163], ["Te", "4i", 0.1281, 0, 0.6545], ["Te", "4i", 0.1831, 0, 0.8202], ["Te", "4i", 0.3456, 0, 0.9812], ["Te", "4i", 0.3746, 0, 0.5361], ["Te", "4i", 0.4149, 0, 0.7459]], "relaxed_in": "r²SCAN+rVV10", "starting_structure": "a calculated one from the Materials Project"}, "values": {"net_doping_per_cm3": [1e+18, 1e+19, 1e+20, 1e+21], "seebeck_coefficient_microvolt_per_K": {"300 K": [-459, -273, -141, -32], "600 K": [-328, -398, -221, -60], "900 K": [-23, -212, -260, null]}, "seebeck_coefficient_with_scattering_by_density_of_states_microvolt_per_K": {"300 K": [-360, -171, -32, 8], "600 K": [-288, -282, -113, -5], "900 K": [5, -145, -167, -25]}, "seebeck_coefficient_by_axis_microvolt_per_K": {"best conducting": {"300 K": [-463, -277, -144, -26], "600 K": [-369, -400, -220, -54], "900 K": [null, -232, -259, -80]}, "second": {"300 K": [-456, -269, -137, -37], "600 K": [-263, -394, -220, null], "900 K": [-50, -172, -260, null]}, "third": {"300 K": [-452, -266, -141, -38], "600 K": [-474, -404, -227, -66], "900 K": [-248, -341, -271, -92]}}, "conductivity_over_relaxation_time_1e18_per_ohm_m_s": {"300 K": [0.1, 0.99, 8.6, 50], "600 K": [0.12, 0.74, 6.8, 42], "900 K": [0.83, 0.98, 5.2, 34]}, "conductivity_over_relaxation_time_by_axis_1e18_per_ohm_m_s": {"best conducting": {"300 K": [0.15, 1.4, 13, 74], "600 K": [0.18, 1.1, 10, 61], "900 K": [1.2, 1.4, 7.7, 49]}, "second": {"300 K": [0.13, 1.3, 11, 64], "600 K": [0.17, 0.96, 8.6, 54], "900 K": [1.1, 1.3, 6.7, null]}, "third": {"300 K": [0.024, 0.23, 1.9, 13], "600 K": [0.025, 0.17, 1.6, 11], "900 K": [0.14, 0.2, 1.3, 8.7]}}, "undoped_seebeck_coefficient_microvolt_per_K": {"300 K": -81, "600 K": -12, "900 K": 3}, "undoped_seebeck_coefficient_with_scattering_by_density_of_states_microvolt_per_K": {"300 K": -334, "600 K": -57, "900 K": 25}, "undoped_seebeck_coefficient_by_axis_microvolt_per_K": {"best conducting": {"300 K": 119, "600 K": 79, "900 K": null}, "second": {"300 K": -273, "600 K": -78, "900 K": -23}, "third": {"300 K": -593, "600 K": -338, "900 K": -230}}, "undoped_conductivity_over_relaxation_time_1e18_per_ohm_m_s": {"300 K": 0.00029, "600 K": 0.098, "900 K": 0.83}, "undoped_conductivity_over_relaxation_time_by_axis_1e18_per_ohm_m_s": {"best conducting": {"300 K": 0.00046, "600 K": 0.15, "900 K": 1.2}, "second": {"300 K": 0.00035, "600 K": 0.13, "900 K": 1.1}, "third": {"300 K": 4.8e-05, "600 K": 0.016, "900 K": 0.13}}, "undoped_carriers_of_each_sign_per_cm3": {"300 K": 1600000000000000.0, "600 K": 6.6e+17, "900 K": 7.3e+18}, "fermi_level_above_the_conduction_band_bottom_eV": {"300 K": [-0.06, 0.0, 0.09, 0.25], "600 K": [-0.2, -0.09, 0.04, 0.23], "900 K": [-0.24, -0.19, -0.03, 0.2]}, "conductivity_mass_in_electron_masses": {"300 K": [0.28, 0.28, 0.33, 0.56], "600 K": [0.38, 0.38, 0.42, 0.67], "900 K": [0.52, 0.52, 0.55, 0.83]}, "seebeck_mass_in_electron_masses": {"300 K": [0.76, 0.82, 1.2, 1.1], "600 K": [1.1, 1.1, 1.2, 1.0], "900 K": [1.2, 1.2, 1.2, null]}, "highest_power_factor_over_relaxation_time_1e10_W_per_m_K2_s": {"300 K": 19, "600 K": 37, "900 K": null}, "doping_at_that_power_factor_per_cm3": {"300 K": 2e+20, "600 K": 2e+20, "900 K": null}, "seebeck_coefficient_at_that_power_factor_microvolt_per_K": {"300 K": -112, "600 K": -163, "900 K": null}, "gap_of_these_bands_eV": 0.48}, "ground_state": {"method": "r²SCAN+rVV10", "program": "dft", "energy_above_hull_meV_per_atom": 0, "magnetic_order": "none"}, "notes_on_the_results": {"notes": ["The bands are r²SCAN's, corrected by a fit to HSE06's own levels at 48 k-points. Near the edges the fit misses a point that is left out of it by about 8 meV, on average.", "The bands have a gap of 0.48 eV, against a gap of 0.34 eV in r²SCAN with spin–orbit coupling.", "The sums count the calculated bands' states within 1.2 eV of the band edges, with BoltzTraP2's limit on the Fermi function's argument (fd._FD_XMAX) set to 60. For the second set, our script finds the mean squared velocity at each energy in bins of 0.005 meV, on up to eight randomly shifted k-meshes.", "BoltzTraP2 interpolated the bands from 1,983 k-points that symmetry leaves distinct, and misses further points near the edges by about 2 meV. The crystal's lattice planes lie up to 17.0 Å apart, so each k-point near a band edge was put on a line of 16 across the zone, at right angles to those planes. As a check, the sums were repeated with lines of half as many, and with a Fourier series that is smoother from one line to the next, each time with other random shifts. That changes the given tables of Seebeck coefficients and conductivities by 5% or less, with a coefficient's size taken as at least 86 μV/K and at most 500. Any that it changes by over 5%, or doesn't give, is null, as is an axis's coefficient wherever its conductivity is. So is any mass or power factor that rests on one, or itself changes by over 10%, or whose best doping isn't settled.", "The undoped crystal's own electrons and holes change the coefficient by 10 μV/K or more up to 10¹⁸ per cm³ at 600 K and up to 10¹⁹ at 900 K, and the second set's often at heavier doping and lower temperature too. Those values hang on the gap, and on giving electrons and holes the same relaxation time.", "The remaining notes are on the crystal's structure and ground state.", "In r²SCAN+rVV10, a gap as narrow as this crystal's is often half the real one, or less."]}, "run_times": {"this_property": ["r²SCAN single point (16 atoms, 24 k-points): 12 s on 4 vCPUs (AMD EPYC).", "r²SCAN single point (16 atoms, 90 k-points): 7 s on 16 vCPUs (AMD EPYC).", "r²SCAN single point with band energies, 4 runs (16 atoms, 60 k-points): from 11 s (bands at 11 k-points) to 37 s (bands at 88 k-points) on 16 vCPUs (AMD EPYC), summing to 91 s.", "r²SCAN+SOC single point with band energies, 13 runs (16 atoms, 48 k-points): from 27 s (bands at 6 k-points) to 97 s (bands at 58 k-points) on 16 vCPUs (AMD EPYC), summing to 13 min.", "Gaussian-process model of a hybrid's correction to the bands, 4 runs: 3 to 4 s each on 4 vCPUs (AMD EPYC), summing to 14 s.", "HSE06+SOC single point with band energies, 7 runs (16 atoms, 12 k-points, bands at 6 k-points, light settings): 1.9 to 2.5 min each on 32 vCPUs (AMD EPYC), summing to 15 min.", "r²SCAN+SOC single point with band energies, 25 runs (16 atoms, 48 k-points): from 63 s (bands at 61 k-points) to 9.4 min (bands at 60 k-points) on 16 vCPUs (Intel Xeon), summing to 90 min.", "BoltzTraP2, band interpolation and Boltzmann transport, 3 runs (16 atoms, 14 bands): from 69 s to 2.5 min (both of those: 1,983 irreducible k-points) on 4 vCPUs (AMD EPYC), summing to 5.3 min.", "Together these used 36 vCPU-hours."]}}